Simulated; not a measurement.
{"formula": "BaEr2CoO5", "space_group": "Pnma", "property": "Bader charges", "method": {"name": "r²SCAN+U (U = 2.3 eV on Co), with Bader's analysis of the density", "program": "our DFT code", "known_error": "In our tests on ten compounds of lanthanides with 4f in the core, our DFT code's charge on the lanthanide was 0.03 to 0.08 e higher than VASP's, and no other element's differed by more."}, "notes": ["A Bader charge is not an oxidation state: in a salt it's usually smaller, and in an alloy it also counts how the atoms share the space.", "Our own script averages the atoms' charges, and gives any maximum of the density on a bond between two like atoms of a non-metal or metalloid to those atoms.", "The remaining notes are on the crystal's structure and ground state.", "Er is calculated as trivalent, with its 4f electrons held in the core, so their moment and levels are left out. Its PAW file is pslibrary's, regenerated with an added f projector that was set by agreement with VASP.", "In our tests on oxides, the gap in r²SCAN with a U missed measured ones by 0.5 eV on average, and was about as often too wide as too narrow.", "r²SCAN+U can choose the wrong magnetic order, or give one to a crystal that really has none."], "structure": {"cell": {"a": 12.181, "b": 5.672, "c": 7.003}, "sites": [["Ba", "4c", 0.0994, 0.25, 0.0791], ["Er", "4c", 0.2083, 0.25, 0.6213], ["Er", "4c", 0.4257, 0.25, 0.9018], ["Co", "4c", 0.3468, 0.25, 0.307], ["O", "4c", 0.3973, 0.25, 0.5783], ["O", "8d", 0.0654, 0.5022, 0.6659], ["O", "8d", 0.2246, 0.4997, 0.3628]], "relaxed_in": "r²SCAN+U (U = 2.3 eV on Co)", "starting_structure": "a measured one from the Crystallography Open Database"}, "values": {"mean_charges_e": {"Ba": 1.54, "Er": 2.15, "Co": 1.26, "O": -1.42}, "mean_basin_volumes_Å3": {"Ba": 22.4, "Er": 12.2, "Co": 9.6, "O": 12.9}}, "ground_state": {"method": "r²SCAN+U", "program": "our DFT code", "energy_above_hull_meV_per_atom": 0, "magnetic_order_without_4f_moments": "antiferromagnetic"}, "run_times": {"this_property": ["Our DFT code, r²SCAN+U single point with Bader charges (72 atoms, 48 k-points, spin-polarised): 9.0 min on 16 vCPUs (AMD EPYC)."]}}